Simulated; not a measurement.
{"series": "on bare Rh(111): WL₆ dissociates at its bond to L", "what_changes": "the ligand L", "about": "These values are gathered from the members' own records, and the series may have further members that aren't given here. A pair of members is compared in the methods that have both. The methods disagree on it if two put it in opposite orders, each by more than any stated margin, and it's otherwise too close to tell if one is within that margin. Signs are counted likewise. A percentage is null where the mean size is within the margin. Agreement between methods doesn't show that they're right.", "quantities": [{"quantity": "the adsorption energy, in eV", "methods_and_checks": ["Plane-wave PAW DFT on slabs in the DFT code, with no zero-point terms. A learned potential proposed the structures, r²SCAN+rVV10 converged them, and any other method is a single point on those. This sort of step missed our check against measurements. Against 10 barriers from the gas to the dissociation of H₂, CH₄ and NH₃ on elemental metals, derived from experiments, r²SCAN+rVV10 was off by 0.34 eV on average (55% of their mean size), and too low in 9. Of 24 differences over 0.3 eV between those cases, r²SCAN+rVV10 had the right sign in 24, and was off by 0.26 eV (35%) on average. Most of the references are for a rigid face, where ours relaxes. That of H₂ on Ru is on the way in from the gas, where ours is a later saddle. No precursor was checked. RPBE has no dispersion term, so can put a state that dispersion binds, as it does a large adsorbed molecule, far too high. The methods' agreement is therefore also counted without it."], "members": [{"member": "CO", "note": "Its own record lists a doubt.", "r²SCAN+rVV10": -3.34, "rev-vdW-DF2": -2.65, "RPBE": -0.17}, {"member": "F", "note": "Its own record lists a doubt.", "r²SCAN+rVV10": -0.7, "rev-vdW-DF2": -0.04, "RPBE": 1.44}], "agreement": {"margin": 0.03, "all methods but RPBE": {"on_each_member's_sign": {"agree": 2, "disagree": 0}, "on_each_pair's_order": {"agree": 1, "disagree": 0}}, "all methods": {"on_each_member's_sign": {"agree": 1, "disagree": 1}, "on_each_pair's_order": {"agree": 1, "disagree": 0}}, "rev-vdW-DF2 against r²SCAN+rVV10": {"on_each_member's_sign": {"agree": 2, "disagree": 0}, "on_each_pair's_order": {"agree": 1, "disagree": 0}, "mean_difference": 0.675, "mean_absolute_difference_as_percent_of_the_mean_size": 33.4, "mean_absolute_difference_in_changes_between_members_as_percent_of_their_mean_size": 1.1}, "RPBE against r²SCAN+rVV10": {"on_each_member's_sign": {"agree": 1, "disagree": 1}, "on_each_pair's_order": {"agree": 1, "disagree": 0}, "mean_difference": 2.65, "mean_absolute_difference_as_percent_of_the_mean_size": 131.4, "mean_absolute_difference_in_changes_between_members_as_percent_of_their_mean_size": 39.0}}}, {"quantity": "the reaction energy, in eV", "methods_and_checks": ["Plane-wave PAW DFT on slabs in the DFT code, with no zero-point terms. A learned potential proposed the structures, r²SCAN+rVV10 converged them, and any other method is a single point on those. This sort of step missed our check against measurements. Against 10 barriers from the gas to the dissociation of H₂, CH₄ and NH₃ on elemental metals, derived from experiments, r²SCAN+rVV10 was off by 0.34 eV on average (55% of their mean size), and too low in 9. Of 24 differences over 0.3 eV between those cases, r²SCAN+rVV10 had the right sign in 24, and was off by 0.26 eV (35%) on average. Most of the references are for a rigid face, where ours relaxes. That of H₂ on Ru is on the way in from the gas, where ours is a later saddle. No precursor was checked. RPBE has no dispersion term, so can put a state that dispersion binds, as it does a large adsorbed molecule, far too high. The methods' agreement is therefore also counted without it."], "members": [{"member": "CO", "note": "Its own record lists a doubt.", "r²SCAN+rVV10": -4.29, "rev-vdW-DF2": -3.66, "RPBE": -1.29}, {"member": "F", "note": "Its own record lists a doubt.", "r²SCAN+rVV10": -0.65, "rev-vdW-DF2": -0.06, "RPBE": 1.22}], "agreement": {"margin": 0.03, "all methods but RPBE": {"on_each_member's_sign": {"agree": 2, "disagree": 0}, "on_each_pair's_order": {"agree": 1, "disagree": 0}}, "all methods": {"on_each_member's_sign": {"agree": 1, "disagree": 1}, "on_each_pair's_order": {"agree": 1, "disagree": 0}}, "rev-vdW-DF2 against r²SCAN+rVV10": {"on_each_member's_sign": {"agree": 2, "disagree": 0}, "on_each_pair's_order": {"agree": 1, "disagree": 0}, "mean_difference": 0.61, "mean_absolute_difference_as_percent_of_the_mean_size": 24.7, "mean_absolute_difference_in_changes_between_members_as_percent_of_their_mean_size": 1.1}, "RPBE against r²SCAN+rVV10": {"on_each_member's_sign": {"agree": 1, "disagree": 1}, "on_each_pair's_order": {"agree": 1, "disagree": 0}, "mean_difference": 2.44, "mean_absolute_difference_as_percent_of_the_mean_size": 98.6, "mean_absolute_difference_in_changes_between_members_as_percent_of_their_mean_size": 31.0}}}]}